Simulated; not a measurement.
{"formula": "SmRh3C", "space_group": "Pm-3m", "property": "plasma frequency and Fermi velocity", "method": {"name": "r²SCAN", "program": "Our DFT code and BoltzTraP2 26.3.1", "known_error": "In our tests on 28 metals, its plasma frequencies missed the measured ones by 13% in the median and were mostly too high, most of all in the magnets Fe and FeSn, at 1.7 and 2.6 times the measured."}, "notes": ["BoltzTraP2 interpolated the bands from 280 irreducible k-points. The sums over the Fermi surface are at 300 K, without spin–orbit coupling. The plasma frequency is Drude's, unscreened. All electrons are taken to have one mean free path λ, which isn't calculated. Correlations that make electrons heavier are left out.", "The remaining notes are on the crystal's structure and ground state.", "Sm is calculated as trivalent, with its 4f electrons held in the core, so their moment and levels are left out. Its PAW file is pslibrary's, regenerated with an added f projector that was set by agreement with VASP."], "structure": {"cell": {"a": 4.18}, "sites": [["Sm", "1a", 0, 0, 0], ["Rh", "3c", 0, 0.5, 0.5], ["C", "1b", 0.5, 0.5, 0.5]], "relaxed_in": "r²SCAN", "starting_structure": "a calculated one from the Materials Project"}, "values": {"plasma_frequency_eV": 2.47, "rms_fermi_velocity_1e5_m_per_s": 5.35, "resistivity_times_mean_free_path_1e-16_ohm_m2": 50.4}, "ground_state": {"method": "r²SCAN", "program": "our DFT code", "energy_above_hull_meV_per_atom": 0, "magnetic_order_without_4f_moments": "none"}, "run_times": {"this_property": ["Our DFT code, r²SCAN single point with band energies, 5 runs (5 atoms, 686 k-points): from 6 s (bands at 56 k-points) to 12 s (bands at 320 k-points) on 4 vCPUs (AMD EPYC), summing to 47 s.", "BoltzTraP2, band interpolation and Boltzmann transport, 3 runs (5 atoms): from 5 s (4 bands, 110 irreducible k-points) to 7 s (4 bands, 56 irreducible k-points) on 4 vCPUs (AMD EPYC), summing to 18 s.", "Together these used 4.3 vCPU-minutes."]}}